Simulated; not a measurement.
{"formula": "Ba3Au2In", "space_group": "P4/mmm", "property": "optical response and colour of a metal", "method": {"name": "r²SCAN", "program": "dft", "known_error": "In our tests on 21 metals, its reflectance near 633 nm missed the measured one by 4 percentage points in the median, but by 19 to 28 in copper, TiN and AuAl₂, and in an earlier test by 38 in VN."}, "notes": ["The spectrum is that of independent particles, without local fields or spin–orbit coupling. The free electrons' damping isn't calculated, but taken as 0.1 eV. The transitions between bands are smeared by 0.1 eV, and their lifetimes, which would smooth peaks and dips, are left out.", "A reflectance is a flat surface's at normal incidence, and the colour is that of its mirror reflection in daylight. They and ε are means over polarisations. The film is free-standing and has that mean ε, and the sunlight is AM1.5G. The sphere is far smaller than the wavelength, and a value for a range is a mean over photon energy. The dip is the lowest clear local minimum from 390 to 750 nm, and its place is only rough.", "r²SCAN puts the filled d bands of Au too high, so any transitions from them begin too low, in a true metal by some tenths of an eV.", "The lowest plasmon is taken as the first energy at which ε₁ rises through zero with an ε₂ under 2, or under 5 if that zero is sharp. The strongest peak of energy loss can lie far higher. Over 8 eV ε₁ often grazes zero, so the plasmon can be many eV wide, and another zero could have counted. Its energy hasn't been tested against measurement."], "structure": {"cell": {"a": 4.017, "c": 12.615}, "sites": [["Ba", "1a", 0, 0, 0], ["Ba", "2g", 0, 0, 0.3157], ["Au", "2h", 0.5, 0.5, 0.1567], ["In", "1d", 0.5, 0.5, 0.5]], "relaxed_in": "r²SCAN", "starting_structure": "a calculated one from the Alexandria database"}, "values": {"unscreened_plasma_energy_of_free_electrons_eV": 3.92, "least_unscreened_plasma_energy_over_polarisations_eV": 3.36, "polarisation_of_plasmon_and_onset": "across c", "lowest_plasmon_eV": 8.66, "interband_onset_eV": null, "reflectance_percent": {"450 nm": 44, "550 nm": 48, "633 nm": 53, "650 nm": 54}, "permittivity_at_633_nm": {"ε1": -4.3, "ε2": 8.6}, "dip_in_reflectance": {"wavelength_nm": 560, "reflectance_percent": 48}, "interband_ε2": {"0.5 eV": 64, "0.75 eV": 38, "1 eV": 21, "1.25 eV": 16, "1.5 eV": 13, "2 eV": 8.3, "3 eV": 3.3, "5 eV": 4.8}, "plasmonic_quality_−ε1/ε2_at_633_nm": 0.49, "colour_CIELAB": {"L*": 76, "a*": -2, "b*": 5, "C*": 6}, "sunlight_absorbed_by_an_opaque_piece_percent": 41, "daylight_through_a_10_nm_film_percent": 45, "width_of_hyperbolic_range_eV": 0.0, "absorption_of_a_small_sphere_in_water_um2_per_um3": {"400 to 700 nm": 40, "700 to 1350 nm": 8.6}, "mean_interband_ε2_from_800_to_2500_nm": 28}, "ground_state": {"method": "r²SCAN", "program": "dft", "energy_above_hull_meV_per_atom": 40, "magnetic_order": "none"}, "notes_on_the_results": {"notes": ["The free electrons' plasma energy is 3.92 eV (4.2 across c and 3.4 along c). The plasmon is given for light polarised across c, where the crystal conducts best. That polarisation's ε₁ first rises through zero at 3.01 eV, but with an ε₂ of 3.5 that is too damped to count as a plasmon. With such a loss a zero counts only if its width is under a fifth of its energy, and this one's width is 0.61 eV. The lowest zero that is sharp, or has little loss, is the plasmon at 8.66 eV. By axis, the lowest plasmons are: none under 8 eV (a zero at 3.01 eV is too damped) across c and 3.18 eV (a zero at 0.38 eV is too damped) along c.", "Up to 8 eV, the mean ε₂ of the transitions between bands has local peaks of 65 at 0.5 eV, 6.6 at 3.6 eV, 6.4 at 4.6 eV and 3.9 at 6.6 eV. For light polarised across c, the ε₂ of the transitions between bands is already over 1 at 0.3 eV, the lowest energy that is looked at, so no onset is given. A clear window, in which it stays under 1 just above the plasmon, is looked for only where the plasmon lies under 5 eV.", "At 633 nm, depending on the polarisation, it reflects 50% across c and 57% along c, a contrast of 7 points.", "Between 0.5 and 5 eV, a small sphere of it in water absorbs with its most prominent peak at 2.89 eV, where its cross-section for each volume is 64 μm² per μm³ and ε is −2.4 + 3.5i for the polarisation that absorbs most. By 5 eV that cross-section has risen further, to 86. The sphere's plasmon needs ε₁ near −3.5 and a small ε₂.", "From 3.59 eV to 3.93 eV, ε₁ is negative for one polarisation and positive for another, and that is the widest of several such stretches. But to count as hyperbolic it has to be larger in size than ε₂ in both, and no such range is 0.05 eV wide. Within that stretch it comes nearest at 3.72 eV, where ε is −0.81 + 6.1i across c and 2.3 + 4.5i along c."]}, "run_times": {"this_property": ["r²SCAN single point with independent-particle optics (6 atoms, 288 k-points, 113 bands, k·p interpolation between the k-points): 99 s on 4 vCPUs (AMD EPYC)."]}}